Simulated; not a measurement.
{"formula": "LaCu2Ga5", "space_group": "Immm", "property": "Bader charges", "method": {"name": "r²SCAN, with Bader's analysis of the density", "program": "our DFT code", "known_error": "In our tests on over 100 crystals, our DFT code's and VASP's mean charges of an element differed by 0.01 e in the median, and by about 0.3 e at most, in perchlorates, where our DFT code's match a calculation with all the electrons."}, "notes": ["A Bader charge is not an oxidation state: in a salt it's usually smaller, and in an alloy it also counts how the atoms share the space.", "Our own script averages the atoms' charges, and gives any maximum of the density on a bond between two like atoms of a non-metal or metalloid to those atoms.", "Electrons between the atoms, as in an electride, count as an atom's unless the density has a maximum there."], "structure": {"cell": {"a": 4.062, "b": 6.992, "c": 9.84}, "sites": [["La", "2a", 0, 0, 0], ["Cu", "4j", 0.5, 0, 0.2584], ["Ga", "2d", 0.5, 0, 0.5], ["Ga", "8l", 0, 0.1901, 0.3515]], "relaxed_in": "r²SCAN", "starting_structure": "a calculated one from the Alexandria database"}, "values": {"mean_charges_e": {"La": 1.49, "Cu": -0.48, "Ga": -0.11}, "mean_basin_volumes_Å3": {"La": 22.7, "Cu": 15.1, "Ga": 17.4}}, "ground_state": {"method": "r²SCAN", "program": "our DFT code", "energy_above_hull_meV_per_atom": 49, "magnetic_order": "none"}, "run_times": {"this_property": ["Our DFT code, r²SCAN single point with Bader charges (8 atoms, 640 k-points): 45 s on 4 vCPUs (AMD EPYC)."]}}